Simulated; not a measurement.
{"formula": "LiGdYbS3", "space_group": "C2/m", "property": "plasma frequency and Fermi velocity", "method": {"name": "r²SCAN", "program": "The DFT code and BoltzTraP2 26.3.1", "known_error": "In our tests on 28 metals, its plasma frequencies missed the measured ones by 13% in the median and were mostly too high, most of all in the magnets Fe and FeSn, at 1.7 and 2.6 times the measured."}, "notes": ["BoltzTraP2 interpolated the bands from 614 irreducible k-points. The sums over the Fermi surface are at 300 K, without spin–orbit coupling. The plasma frequency is Drude's, unscreened. All electrons are taken to have one mean free path λ, which isn't calculated. Correlations that make electrons heavier are left out.", "These are the figures of the magnetic order that is given, and can change much with that order.", "The remaining notes are on the crystal's structure and ground state.", "r²SCAN binds trivalent Yb too weakly, by about 0.6 eV for each Yb atom beyond its usual error, and divalent YbCl₂ by 0.4, in our tests against measurement.", "r²SCAN can choose the wrong magnetic order in a metal."], "caution": "Some of these results are doubtful; see the notes after them.", "structure": {"cell": {"a": 16.822, "b": 3.837, "c": 8.022, "beta": 104.11}, "sites": [["Li", "4i", -0.0032, 0, 0.6978], ["Gd", "4i", 0.3334, 0, 0.4038], ["Yb", "4i", 0.3673, 0, 0.9332], ["S", "2a", 0, 0, 0], ["S", "2d", 0, 0.5, 0.5], ["S", "4i", 0.1651, 0, 0.344], ["S", "4i", 0.177, 0, 0.8406]], "relaxed_in": "r²SCAN", "starting_structure": "a calculated one from the Open Quantum Materials Database"}, "values": {"plasma_frequency_eV": 0.91, "rms_fermi_velocity_1e5_m_per_s": 1.25, "resistivity_times_mean_free_path_1e-16_ohm_m2": 154, "lowest_plasma_frequency_eV": 0.43, "highest_plasma_frequency_eV": 1.09, "resistivity_times_mean_free_path_along_best_axis_1e-16_ohm_m2": 110, "resistivity_times_mean_free_path_along_worst_axis_1e-16_ohm_m2": 413}, "ground_state": {"method": "r²SCAN", "program": "dft", "energy_above_hull_meV_per_atom": 41, "magnetic_order": "antiferromagnetic", "kind_of_order_is_decided_in_this_method": false}, "notes_on_the_results": {"notes": ["The plasma frequency is 1.09 eV along b, 1.04 along c and 0.43 normal to the bc plane, with a root mean square of 0.91. On their own k-mesh, these sums have 0.42 states per eV and atom at the Fermi level.", "The resistivity times λ is 110 × 10⁻¹⁶ Ω m² along b, 125 at 2° from c and 413 at 2° from the normal to the bc plane, with a harmonic mean of 154.", "r²SCAN puts ytterbium's filled 4f states too high, so the real crystal may be a semiconductor, with no Fermi surface.", "The remaining notes are on the crystal's structure and ground state.", "The magnetic order is undecided, since the lowest states are too close to rank with confidence.", "r²SCAN puts ytterbium's filled 4f states too high, which often closes a gap. In that functional the crystal's electrons nearly fill whole bands, so the real one may well be a semiconductor.", "Spin–orbit coupling takes the ground state's density of states at the Fermi level from 0.39 to 1.88 per eV per atom. So large a change may come from a sharp peak, and is then unreliable."]}, "run_times": {"this_property": ["r²SCAN single point with band energies, 5 runs (12 atoms, 405 k-points, spin-polarised): from 66 s (bands at 320 k-points) to 2.9 min (bands at 239 k-points) on 16 vCPUs, summing to 9.9 min.", "BoltzTraP2, band interpolation and Boltzmann transport, 3 runs (12 atoms, 32 bands): from 10 s (239 irreducible k-points) to 15 s (86 irreducible k-points) on 4 vCPUs (Intel Xeon), summing to 36 s.", "Together these used 2.7 vCPU-hours."]}}